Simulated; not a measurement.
{"formula": "CuCrF5", "space_group": "C2/c", "property": "relaxed structure and formation energy", "method": {"name": "r²SCAN+U (U = 3 eV on Cu and 1 eV on Cr)", "program": "dft", "known_error": "On oxides, oxysalts and halides of mono- and divalent Cu in our tests, each left out of the fit of its elements' energies, it missed measured formation enthalpies by 0.02 eV per atom on average. Its competing phases and elements may have used one too. Put on one zero, their energies agreed within 0.13 meV per atom in nine of ten, but about one magnetic run in fifty ended in another state."}, "notes": ["The hull is built from a list of measured and predicted phases of these elements, in the same method. Most of those were relaxed by a learned potential and then loosely by DFT, which in a few left the potential's cell as it was.", "The energies of the metals with a U, and of O₂, F₂ and Cl₂, each have a shift that is fitted to measured formation enthalpies.", "In our tests on fluorides of Cr and Co, the method favoured the metal's higher valence by about 0.2 eV per metal atom, which bears on the energy above the hull.", "A label such as F1 counts that element's sites, in the structure's order.", "The formation energy is relative to Cu's fitted energy, Cr's fitted energy and F₂'s fitted energy.", "Our list of phases has no other structure of this formula, so none was compared.", "Its gap is called direct or indirect in the zone of the magnetic cell, which is twice as large as the crystal's primitive cell and folds its bands.", "In our tests on five chlorides and bromides, the gap in r²SCAN with a U was up to 1.5 eV too narrow. We have tested no fluoride, whose gap may be several eV too narrow.", "r²SCAN+U can choose the wrong magnetic order, or give one to a crystal that really has none."], "caution": "Some of these results are doubtful; see the notes after them.", "structure": {"cell": {"a": 8.3, "b": 6.186, "c": 7.341, "beta": 116.15}, "sites": [["Cu", "4e", 0, 0.4726, 0.25], ["Cr", "4a", 0, 0, 0], ["F", "4e", 0, 0.0947, 0.25], ["F", "8f", 0.025, 0.2988, 0.9655], ["F", "8f", 0.2523, 0.044, 0.6373]], "relaxed_in": "r²SCAN+U (U = 3 eV on Cu and 1 eV on Cr)", "before_relaxation": {"source": "a calculated one from the Open Quantum Materials Database", "space_group": "C2/c", "cell": {"a": 8.009, "b": 5.985, "c": 7.225, "beta": 114.95}, "sites": [["Cu", "4e", 0, 0.4762, 0.25], ["Cr", "4a", 0, 0, 0], ["F", "4e", 0, 0.0957, 0.25], ["F", "8f", 0.0617, 0.2962, 0.977], ["F", "8f", 0.2434, 0.0875, 0.6403]]}}, "values": {"formation_energy_eV_per_atom": -2.493, "energy_above_hull_meV_per_atom": 52, "band_gap_eV": 1.85, "gap_is_direct": true, "least_direct_gap_eV": 1.85, "density_g_per_cm3": 4.13, "volume_Å3_per_atom": 12.08, "magnetic_order": "antiferromagnetic", "kind_of_order_is_decided_in_this_method": true, "net_moment_μB_per_formula_unit": 0.0, "dimensions_of_bonding": 3, "is_polar": false, "nearest_neighbours_Å": {"Cu–F": 1.85, "Cr–F": 1.89}, "neighbours": {"Cu": "7 F (4 at 1.85 to 2.06 and 3 at 2.34 to 2.44 Å) [distorted CuF₇ pentagonal bipyramid]", "Cr": "6 F (2 at 1.89, 2 at 1.90 and 2 at 1.93 Å) [CrF₆ octahedron, angles 83 to 97°]", "F1": "2 Cr at 1.93 Å (145° apart) and 1 Cu at 2.34 Å", "F2": "1 Cr at 1.89 Å and 2 Cu at 2.06 and 2.44 Å", "F3": "1 Cu at 1.85 Å and 1 Cr at 1.90 Å (Cu–F–Cr 168°)"}, "shortest_distances_of_other_pairs_Å": {"Cu–Cr": 3.45, "Cr–Cr": 3.67, "Cu–Cu": 3.69}, "lowest_mixture_of_other_formulas": [{"formula": "CrF3", "space_group": "R-3c", "share_of_atoms": 0.571, "formation_energy_eV_per_atom": -3.044, "structure_is_from": "the Materials Project"}, {"formula": "CuF2", "space_group": "P2_1/c", "share_of_atoms": 0.429, "formation_energy_eV_per_atom": -1.878, "structure_is_from": "the Materials Project"}], "energy_above_that_mixture_meV_per_atom": 52}, "notes_on_the_results": {"notes": ["DFT reaches this structure both by itself and after a learned potential has taken the relaxation's first steps. No distortion of lower symmetry was looked for, except any that an order of spins or orbitals brings, so the crystal may be unstable against one.", "The relaxed crystal is itself among the listed phases, one from OQMD.", "Occupations of the d shells' natural orbitals, out of 1 for each spin, with U = 1 eV on Cr and 3 eV on Cu: Cu, majority 1.00, 0.99 × 3, 0.98 and minority 1.00, 0.99 × 3, 0.17; Cr, majority 0.97 × 3, 0.25, 0.22 and minority 0.20, 0.18, 0.10, 0.08 × 2.", "The electrons with a U may settle in several states, and this is the lowest that a search found in this cell."]}, "run_times": {"relaxation_and_ground_state": ["The learned potential PET-OMat, first guess at the structure, which DFT may not use (14 atoms): 9 s on 4 vCPUs (AMD EPYC).", "r²SCAN+U single point, 14 runs: from 9 s (14 atoms, 63 k-points, light settings) to 23 s (14 atoms, 63 k-points, spin-polarised, light settings) on 4 vCPUs (AMD EPYC), summing to 3.4 min.", "r²SCAN+U single point, 13 runs (spin-polarised): from 10 s (28 atoms, 30 k-points, light settings) to 24 s (28 atoms, 120 k-points) on 16 vCPUs (AMD EPYC), summing to 3.2 min.", "r²SCAN+U search for the lowest filling of the orbitals, 3 runs (spin-polarised, light settings): from 28 s (28 atoms, 8 k-points) to 55 s (14 atoms, 18 k-points) on 4 vCPUs (AMD EPYC), summing to 2.3 min.", "r²SCAN+U relaxation, 3 runs (spin-polarised): from 13 s (14 atoms, 45 k-points, 6 steps) to 19 s (28 atoms, 30 k-points, 5 steps) on 16 vCPUs (AMD EPYC), summing to 50 s.", "r²SCAN+U single point with band energies, 2 runs (28 atoms, 120 k-points, spin-polarised): 24 s (bands at 17 k-points) and 46 s (bands at 75 k-points) on 16 vCPUs (AMD EPYC).", "Together these used 1.8 vCPU-hours."]}}